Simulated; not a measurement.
{"formula": "SnW2O8", "space_group": "P2/c", "property": "Bader charges", "method": {"name": "r²SCAN, with Bader's analysis of the density", "program": "our DFT code", "known_error": "In our tests on over 100 crystals, our DFT code's and VASP's mean charges of an element differed by 0.01 e in the median, and by about 0.3 e at most, in perchlorates, where our DFT code's match a calculation with all the electrons."}, "notes": ["Sites are numbered by element in the order of the structure's list, and are given only where an element's atoms differ by 0.05 e or more.", "A Bader charge is not an oxidation state: in a salt it's usually smaller, and in an alloy it also counts how the atoms share the space.", "Our own script averages the atoms' charges, and gives any maximum of the density on a bond between two like atoms of a non-metal or metalloid to those atoms.", "The values leave out spin–orbit coupling.", "The remaining notes are on the crystal's structure and ground state.", "In a wide-gap oxide of Ti, V, Nb, Ta, Mo or W, the gap in r²SCAN is typically 0 to 15% below the measured edge of absorption, by our tests."], "values": {"mean_charges_e": {"Sn": 2.68, "W": 3.09, "O": -1.11}, "charges_of_unlike_sites_e": {"O1": -1.02, "O2": -1.1, "O3": -1.08, "O4": -1.24}, "mean_basin_volumes_Å3": {"Sn": 9.8, "W": 9.1, "O": 13.4}}, "structure": {"cell": {"a": 4.945, "b": 5.819, "c": 10.592, "beta": 117.32}, "sites": [["Sn", "2e", 0, 0.1704, 0.25], ["W", "4g", 0.2228, 0.3216, 0.9844], ["O", "4g", 0.1675, 0.3926, 0.6118], ["O", "4g", 0.2199, 0.157, 0.129], ["O", "4g", 0.2574, 0.0999, 0.8769], ["O", "4g", 0.3194, 0.3963, 0.3948]], "relaxed_in": "r²SCAN", "starting_structure": "a calculated one from the Alexandria database"}, "ground_state": {"method": "r²SCAN", "program": "our DFT code", "energy_above_hull_meV_per_atom": 67, "magnetic_order": "none"}, "run_times": {"this_property": ["Our DFT code, r²SCAN single point with Bader charges (22 atoms, 144 k-points): 12 s on 16 vCPUs (AMD EPYC)."]}}